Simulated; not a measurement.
{"formula": "La2RhTl8", "space_group": "P4/mmm", "property": "optical response and colour of a metal", "method": {"name": "r²SCAN", "program": "dft", "known_error": "In our tests on 21 metals, its reflectance near 633 nm missed the measured one by 4 percentage points in the median, but by 19 to 28 in copper, TiN and AuAl₂, and in an earlier test by 38 in VN."}, "notes": ["The spectrum is that of independent particles, without local fields or spin–orbit coupling. The free electrons' damping isn't calculated, but taken as 0.1 eV. The transitions between bands are smeared by 0.1 eV, and their lifetimes, which would smooth peaks and dips, are left out.", "A reflectance is a flat surface's at normal incidence, and the colour is that of its mirror reflection in daylight. They and ε are means over polarisations. The film is free-standing and has that mean ε, and the sunlight is AM1.5G. The sphere is far smaller than the wavelength, and a value for a range is a mean over photon energy.", "r²SCAN misplaces the f levels of La, so the transitions from or to them are unreliable.", "The lowest plasmon is taken as the first energy at which ε₁ rises through zero with an ε₂ under 2, or under 5 if that zero is sharp. The strongest peak of energy loss can lie far higher. Over 8 eV ε₁ often grazes zero, so the plasmon can be many eV wide, and another zero could have counted. Its energy hasn't been tested against measurement."], "values": {"unscreened_plasma_energy_of_free_electrons_eV": 4.2, "least_unscreened_plasma_energy_over_polarisations_eV": 3.45, "polarisation_of_plasmon_and_onset": "across c", "lowest_plasmon_eV": 10.85, "interband_onset_eV": null, "reflectance_percent": {"450 nm": 56, "550 nm": 64, "633 nm": 69, "650 nm": 70}, "permittivity_at_633_nm": {"ε1": -13, "ε2": 18}, "interband_ε2": {"0.5 eV": 102, "0.75 eV": 71, "1 eV": 56, "1.25 eV": 44, "1.5 eV": 29, "2 eV": 17, "3 eV": 10, "5 eV": 5.6}, "plasmonic_quality_−ε1/ε2_at_633_nm": 0.76, "colour_CIELAB": {"L*": 84, "a*": 1, "b*": 7, "C*": 7}, "sunlight_absorbed_by_an_opaque_piece_percent": 30, "daylight_through_a_10_nm_film_percent": 27, "width_of_hyperbolic_range_eV": 0.0, "absorption_of_a_small_sphere_in_water_um2_per_um3": {"400 to 700 nm": 19, "700 to 1350 nm": 3.4}, "mean_interband_ε2_from_800_to_2500_nm": 57}, "structure": {"cell": {"a": 4.83, "c": 12.714}, "sites": [["La", "2g", 0, 0, 0.3033], ["Rh", "1a", 0, 0, 0], ["Tl", "2e", 0, 0.5, 0.5], ["Tl", "2h", 0.5, 0.5, 0.3121], ["Tl", "4i", 0, 0.5, 0.1191]], "relaxed_in": "r²SCAN", "starting_structure": "a guess, made by putting other elements into another crystal's structure, and relaxing or resizing it with learned potentials"}, "ground_state": {"method": "r²SCAN", "program": "dft", "energy_above_hull_meV_per_atom": 0, "magnetic_order": "none"}, "notes_on_the_results": {"notes": ["The free electrons' plasma energy is 4.20 eV (4.5 across c and 3.4 along c). The plasmon is given for light polarised across c, where the crystal conducts best. With the transitions between bands, the lowest plasmon lies at 10.85 eV, where that polarisation's ε₁ rises through zero and ε₂, with the free electrons' part, is 0.65.", "For light polarised across c, the ε₂ of the transitions between bands is already over 1 at 0.3 eV, the lowest energy that is looked at, so no onset is given. A clear window, in which it stays under 1 just above the plasmon, is looked for only where the plasmon lies under 5 eV.", "At 633 nm, depending on the polarisation, it reflects 68% across c and 72% along c, a contrast of 5 points by the unrounded values.", "The absorption of a small sphere of it in water has no strong, clear peak between 0.5 and 5 eV, but rises to 95 μm² per μm³ by 5 eV. The sphere's plasmon needs ε₁ near −3.5 and a small ε₂.", "From 0.50 eV to 0.67 eV, ε₁ is negative for one polarisation and positive for another. But to count as hyperbolic it has to be larger in size than ε₂ in both, and no such range is 0.05 eV wide. Within that stretch it comes nearest at 0.58 eV, where ε is −64 + 94i across c and 6.1 + 99i along c."]}, "run_times": {"this_property": ["r²SCAN single point with independent-particle optics (11 atoms, 196 k-points, 98-point k-mesh for the optics, 185 bands, k·p interpolation between the k-points): 3.0 min on 4 vCPUs (Intel Xeon)."]}}